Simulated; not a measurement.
{"formula": "Ni5CuSb2", "space_group": "I4/mmm", "property": "relaxed structure and formation energy", "method": {"name": "r²SCAN", "program": "dft", "known_error": "On magnetic metals in our tests, it missed measured formation enthalpies by 0.08 eV per atom and volumes by 2% on average. Its competing phases and elements may have used any of our builds. Put on one zero, their energies agreed within 0.13 meV per atom in nine of ten, but about one magnetic run in fifty ended in another state."}, "notes": ["A learned potential took the relaxation's first steps, and DFT finished it. No distortion of lower symmetry was looked for, except any that an order of spins or orbitals brings, so the crystal may be unstable against one.", "The hull is built from a list of measured and predicted phases of these elements, in the same method. Most of those were relaxed by a learned potential and then loosely by DFT, which in a few left the potential's cell as it was.", "In our tests the cohesive energies of 22 transition metals missed by 0.4 eV per atom on average, and a compound carries its elements' errors in proportion.", "The states at the Fermi level are averaged over about 0.1 eV.", "A label such as Ni1 counts that element's sites, in the structure's order.", "The formation energy is relative to ferromagnetic fcc Ni, fcc Cu and rhombohedral Sb.", "Our list of phases has no other structure of this formula, so none was compared."], "caution": "Some of these results are doubtful; see the notes after them.", "structure": {"cell": {"a": 5.304, "c": 7.307}, "sites": [["Ni", "2a", 0, 0, 0], ["Ni", "8f", 0.25, 0.25, 0.25], ["Cu", "2b", 0, 0, 0.5], ["Sb", "4c", 0, 0.5, 0]], "relaxed_in": "r²SCAN", "before_relaxation": {"source": "a calculated one from the Alexandria database", "space_group": "I4/mmm", "cell": {"a": 5.365, "c": 7.36}, "sites": [["Ni", "2a", 0, 0, 0], ["Ni", "8f", 0.25, 0.25, 0.25], ["Cu", "2b", 0, 0, 0.5], ["Sb", "4c", 0, 0.5, 0]]}}, "values": {"formation_energy_eV_per_atom": -0.046, "energy_above_hull_meV_per_atom": 81, "cohesive_energy_eV_per_atom": 4.08, "band_gap_eV": 0.0, "states_at_fermi_level_per_eV_per_atom": 0.76, "unenhanced_sommerfeld_coefficient_mJ_per_K2_per_mol_of_atoms": 1.79, "density_g_per_cm3": 9.7, "volume_Å3_per_atom": 12.85, "magnetic_order": "ferromagnetic", "kind_of_order_is_decided_in_this_method": true, "net_moment_μB_per_formula_unit": 1.17, "dimensions_of_bonding": 3, "is_polar": false, "nearest_neighbours_Å": {"Ni–Cu": 2.62, "Ni–Ni": 2.62, "Ni–Sb": 2.62}, "neighbours": {"Ni1": "8 Ni at 2.62 Å and 4 Sb at 2.65 Å [cuboctahedron]", "Ni2": "6 Ni (2 at 2.62 and 4 at 2.65 Å), 2 Cu at 2.62 Å and 4 Sb at 2.62 Å [cuboctahedron]", "Cu": "8 Ni at 2.62 Å and 4 Sb at 2.65 Å [cuboctahedron]", "Sb": "10 Ni (8 at 2.62 and 2 at 2.65 Å) and 2 Cu at 2.65 Å [cuboctahedron]"}, "shortest_distances_of_other_pairs_Å": {"Sb–Sb": 3.65}, "lowest_mixture_of_other_formulas": [{"formula": "NiSb", "space_group": "P6_3/mmc", "share_of_atoms": 0.5, "formation_energy_eV_per_atom": -0.255, "structure_is_from": "the Materials Project"}, {"formula": "Ni", "share_of_atoms": 0.375}, {"formula": "Cu", "share_of_atoms": 0.125}], "energy_above_that_mixture_meV_per_atom": 81}, "notes_on_the_results": {"notes": ["DFT often gives a metal weak moments that the real one lacks, so this one's may not be real.", "Its bands and formation energy have no values with spin–orbit coupling, since the further runs for that didn't find the crystal's magnetic state again. Those runs have no gap, with the coupling or without it."]}, "run_times": {"relaxation_and_ground_state": ["The learned potential PET-OMat, first guess at the structure, which DFT may not use (8 atoms): 5 s on 4 vCPUs (AMD EPYC).", "r²SCAN single point, 16 runs: from 7 s (8 atoms, 7×7×7 k-mesh, light settings) to 63 s (16 atoms, 150 k-points, spin-polarised, light settings) on 4 vCPUs (Intel Xeon), summing to 6.1 min.", "r²SCAN single point, 2 runs (16 atoms, 192 k-points, spin-polarised, light settings): 83 s to 1.7 min each on 16 vCPUs (Intel Xeon).", "r²SCAN relaxation, 2 runs (8 atoms, spin-polarised, 4 steps): 9 s (7×7×7 k-mesh) and 15 s (10×10×10 k-mesh) on 16 vCPUs (Intel Xeon).", "r²SCAN single point (16 atoms, 150 k-points, spin-polarised, light settings): 2.1 min on 4 vCPUs (Intel Xeon).", "r²SCAN single point (16 atoms, 150 k-points, spin-polarised, light settings): 83 s on 16 vCPUs (Intel Xeon).", "r²SCAN single point with band energies (8 atoms, 10×10×10 k-mesh, bands at 194 k-points, spin-polarised): 17 s on 16 vCPUs (Intel Xeon).", "r²SCAN single point with density of states, 2 runs (8 atoms, 6×6×6 k-mesh, 12×12×12 k-mesh for the density of states, spin-polarised): 15 to 22 s each on 16 vCPUs.", "r²SCAN+SOC single point with density of states (8 atoms, 6×6×6 k-mesh, 12×12×12 k-mesh for the density of states): 27 s on 16 vCPUs (AMD EPYC).", "Together these used 2.2 vCPU-hours."]}}